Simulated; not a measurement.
{"formula": "V3Cr", "space_group": "R-3m", "property": "magnetic ground state among collinear orders", "method": {"name": "r²SCAN", "program": "dft", "known_error": "On metals of V to Ni other than oxides and halides in our tests, it told rightly whether a magnet has a net moment or is an antiferromagnet in 82 of 96, made strong magnets' net moments 14% too large on average, and gave moments to 13 of 22 that have no magnetic order. Its competing phases and elements may have used any of our builds. Put on one zero, their energies agreed within 0.13 meV per atom in nine of ten, but about one magnetic run in fifty ended in another state."}, "notes": ["The moments are spins alone, and a site's is that within a sphere whose radius is about 0.4 of its atom's shortest bond.", "A label such as V2 counts that element's sites, in the structure's order.", "r²SCAN puts the magnetic metals Cr, Fe and Co too low in energy beside many of their compounds, so one that has been made can seem unstable, most of all where that element is among its competing phases.", "Plain r²SCAN's moments in the antiferromagnetic metals that we tested were about right where the measured ones are large, but 1 to 2 μB too high where those are about 2 μB or less. Plain r²SCAN also gives moments, small or large, to many metals that have no magnetic order."], "caution": "Some of these results are doubtful; see the notes after them.", "values": {"magnetic_order": "antiferromagnetic", "kind_of_order_is_decided_in_this_method": true, "net_moment_μB_per_formula_unit": 0.0, "site_moments_μB": {"V2": [0.92, -0.92], "Cr": [1.71, -1.71]}, "list_of_orders": [{"order": "the ground state's order (spins opposed in 3/4 of the Cr–V2 pairs at 2.55 Å)", "energy_meV_per_magnetic_atom": -7.2}, {"order": "Cr opposed to V (spins opposed in all of the Cr–V2 pairs at 2.55 Å) (0.3 to 0.8 μB on V and 0.4 μB on Cr)", "energy_meV_per_magnetic_atom": 0}, {"order": "no moments", "energy_meV_per_magnetic_atom": 5.9}]}, "structure": {"cell": {"a": 4.081, "c": 10.854}, "sites": [["V", "3a", 0, 0, 0], ["V", "6c", 0, 0, 0.2508], ["Cr", "3b", 0, 0, 0.5]], "relaxed_in": "r²SCAN", "starting_structure": "a calculated one from the Alexandria database"}, "ground_state": {"method": "r²SCAN", "program": "dft", "energy_above_hull_meV_per_atom": 13}, "notes_on_the_results": {"notes": ["By their coarse meshes of k-points, the list's energies can be several meV off.", "The crystal's relaxation began in space group Fm-3m with 4 atoms in the primitive cell, and didn't keep that symmetry.", "Spins are opposed in all of the Cr–V2 pairs at 2.53 Å and in none at 2.71 Å. The spins form alternating (001) layers, 0.9 to 1.8 Å apart. In the usual cubic axes of the undistorted crystal, they are (111) layers.", "This is the lowest state found from 18 collinear starts. The list's distances and energies, per magnetic atom, are from rougher runs with fewer k-points, on the structure relaxed from parallel spins. With the two compared states relaxed and with the full k-points, this state lies 31 meV per magnetic atom below parallel spins. The atoms that count as magnetic here are 2/3 of the V and all of the Cr.", "This order ends lower than in the list, after a relaxation that strains the crystal by up to 6.1%.", "In the relaxed state with parallel spins, an ion's moment is under half of its size here, so that difference isn't a coupling of the spins."]}}